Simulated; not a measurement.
{"material": "amorphous SiO₂/largely crystalline HfO₂ with an oxide layer of 75% Ba and 25% Ta", "family": "dipole layers between amorphous silica and largely crystalline hafnia", "design": {"dopant": "Ta", "codopant": "Ba", "share": 75}, "added_cations_1e14_per_cm2": {"Ba": 5.44, "Ta": 1.81}, "method": "Learned potentials made this structure. NEP89 quenched the two films, and PET-MAD relaxed them, and then, with every mass set to 25 u, melted the middle of the stack at 5000 K, held it at 3200 K for 4.5 ps, cooled it to 1400 K in 9 ps and then to 100 K, and relaxed it. r²SCAN at 500 eV (PAW, Γ point, dipole correction) then relaxed it for up to 12 steps, towards 0.12 eV/Å. Atoms tagged 0 stayed where the potentials put them, and those tagged 2 moved as one body. The undoped stacks' and crystalline oxides' values were calculated beforehand in the DFT code, with the same PAW files. A threshold shift is the vacuum step of a blank, which is the same stack with a layer of HfO₂, less this stack's.", "check_against_measurements": "This method missed its check: for six elements, differences between mean shifts were 0.32 V off, where 0.25 was allowed and predicting no change gives 0.44. That supports a large change's direction, and not its size. The other quantities are unchecked. No measured shift was compared for Ba.", "limits": "There is no silicon channel, gate metal or fixed charge, and the layer was put at the interface by hand. The potentials have no explicit long-range electrostatics. PET-MAD's energies favour large dipoles more than r²SCAN's do, so it probably exaggerates differences between layers. The slab's free faces can set its gap. The melt's height is fixed by an assumed volume for each oxide, which the added thickness mostly repeats.", "note": "This is one small glass. Its step scatters from glass to glass by 0.6 to 1.2 V, depending on the layer, so only the mean of many is a prediction. A state's shares are as the DFT code divides it among the atoms, and another division would give other shares.", "zero_of_the_shifts": "The blank only adds HfO₂ to HfO₂, which should shift nothing, yet its vacuum step lies 0.26 ± 0.05 V from that of the stack with no layer, for an unknown cause. So the zero of these shifts is unsure by about that much, and those from the blank were mostly more negative than the measured ones.", "threshold_shift_of_all_cells_V": {"mean": -1.09, "standard_error": 0.079, "cells": 127, "mean_from_the_stack_with_no_layer": -0.825}, "r2SCAN": {"vacuum_step_hafnia_less_silica_eV": -0.424, "slab_gap_eV": 4.077, "highest_filled_state_shares": {"O": 0.94, "Si": 0.05, "Hf": 0.0, "Ba": 0.01, "Ta": 0.0}, "lowest_empty_state_shares": {"O": 0.44, "Si": 0.02, "Hf": 0.49, "Ba": 0.05, "Ta": 0.01}, "threshold_shift_V": -1.069, "largest_force_left_eV_per_angstrom": 0.78, "dopants": {"Ba": {"effective_coordination_number": 5.76, "oxygen_bond_angstrom": 2.719, "share_of_its_oxygens_on_Si": 0.32, "share_of_its_oxygens_on_Hf": 0.6}, "Ta": {"effective_coordination_number": 4.21, "oxygen_bond_angstrom": 1.884, "share_of_its_oxygens_on_Si": 0.33, "share_of_its_oxygens_on_Hf": 0.33}}, "Si_O_Si_bridges": 45, "oxygens_on_one_Si": 6, "O_O_bonds": 0}, "HSE06_on_that_structure": {"vacuum_step_hafnia_less_silica_eV": -0.54, "slab_gap_eV": 5.122}, "structure_from_the_learned_potentials": {"cell_angstrom": [10.5, 10.5, 30.0], "elements": "O Si Si O O Si Si O O Si O O Si O O O O O Si O O O O O O O O O Si O O Si O O O Si Si O O O Si O O O Si O O Si O O Si Si Si O Si O O O O Si O O Si Si Si O Si Si O O O O Hf Hf O Hf Hf O O O Hf Hf O O O O O O O O O O Hf O O O Hf Hf Hf O O O O O O Hf O Hf O O O O O O O O O Hf Hf Hf O O O Hf O O O Hf O O Hf Hf Hf O O Hf O O Hf O O Hf O Hf O O O Ba O Ta O Ba O O O Ba O Ba Ta Ba O O Ba", "tags": "1000101111101001001100001010101011101111000010000101110001101010001001101211121122121222121222211212211122211212112222212111111212112122221111221111111111111111111", "positions_angstrom": [[10.408, 10.447, 10.286], [2.773, 7.508, 6.246], [5.548, 6.995, 7.05], [3.584, 1.217, 7.991], [2.607, 1.308, 10.407], [3.217, 6.475, 8.757], [0.045, 4.574, 10.523], [2.562, 3.215, 12.25], [4.418, 10.064, 10.165], [5.066, 9.435, 11.578], [8.33, 2.522, 9.353], [2.497, 7.604, 7.846], [1.674, 2.274, 11.253], [8.548, 8.969, 6.088], [0.393, 4.509, 6.825], [9.83, 7.185, 13.317], [6.854, 7.806, 7.562], [10.115, 5.268, 9.188], [3.964, 1.001, 9.568], [5.886, 8.115, 11.394], [9.142, 8.653, 8.659], [6.147, 5.694, 6.289], [2.276, 0.732, 5.859], [8.913, 0.657, 7.626], [0.906, 3.256, 10.228], [10.33, 0.14, 5.481], [0.544, 1.538, 12.161], [8.212, 4.478, 7.532], [10.322, 0.086, 11.93], [4.796, 1.503, 5.709], [9.208, 4.185, 11.36], [2.027, 4.667, 6.779], [2.971, 6.823, 10.298], [8.741, 10.413, 12.296], [5.13, 2.093, 9.94], [0.05, 9.358, 9.079], [5.401, 3.681, 9.714], [4.059, 9.387, 12.896], [6.072, 0.133, 12.173], [1.813, 7.596, 12.537], [6.69, 4.342, 6.989], [7.545, 0.778, 5.365], [4.416, 7.71, 6.094], [2.776, 3.269, 6.369], [7.457, 0.581, 11.553], [5.593, 3.934, 8.132], [2.401, 5.958, 5.811], [9.656, 5.201, 7.64], [9.346, 6.672, 7.03], [7.681, 2.158, 11.852], [8.824, 0.057, 6.094], [3.952, 4.126, 12.108], [0.598, 8.106, 13.556], [0.762, 8.142, 10.006], [1.202, 10.078, 6.186], [2.55, 5.073, 8.267], [4.798, 6.534, 8.411], [0.883, 5.674, 11.331], [4.184, 4.394, 10.516], [6.364, 1.635, 6.122], [6.734, 4.223, 10.474], [6.475, 1.238, 7.704], [8.004, 3.28, 10.76], [3.366, 1.736, 6.476], [7.773, 1.135, 8.688], [0.888, 9.844, 7.777], [1.567, 7.158, 11.006], [8.456, 7.984, 7.354], [6.737, 3.186, 5.877], [3.74, 5.348, 13.118], [7.48, 0.202, 9.963], [1.851, 8.677, 5.593], [4.535, 4.178, 20.142], [4.545, 2.291, 24.209], [8.707, 1.95, 19.925], [8.121, 0.099, 20.145], [0.993, 6.057, 20.005], [2.794, 1.142, 24.633], [4.092, 8.405, 15.946], [5.011, 1.104, 18.143], [2.792, 10.208, 23.106], [6.298, 10.206, 23.104], [6.37, 5.038, 21.098], [4.545, 3.544, 22.627], [1.134, 7.787, 15.081], [6.297, 8.834, 24.574], [9.795, 8.833, 24.585], [8.056, 8.796, 22.623], [2.218, 1.759, 16.937], [2.793, 6.395, 24.634], [6.637, 7.735, 20.319], [4.545, 0.819, 22.818], [9.792, 4.953, 23.11], [8.044, 6.071, 22.814], [6.296, 1.142, 24.632], [2.881, 10.228, 21.002], [0.579, 0.936, 17.557], [4.544, 7.541, 24.206], [4.108, 2.301, 16.87], [1.037, 8.795, 22.623], [8.047, 3.546, 22.625], [9.96, 7.402, 20.235], [4.259, 3.862, 18.211], [10.232, 10.097, 16.257], [1.044, 0.822, 22.817], [2.791, 4.954, 23.112], [4.543, 6.068, 22.819], [1.451, 2.825, 20.545], [6.275, 10.491, 20.985], [6.296, 3.583, 24.58], [5.989, 2.644, 20.219], [8.047, 0.822, 22.814], [2.304, 7.6, 20.406], [9.644, 4.92, 21.073], [1.044, 3.544, 22.63], [2.79, 8.834, 24.574], [6.295, 6.393, 24.633], [8.047, 2.289, 24.208], [6.295, 4.955, 23.109], [7.758, 3.553, 20.48], [4.546, 8.794, 22.623], [7.958, 5.151, 19.166], [4.514, 6.187, 19.502], [4.624, 0.711, 20.009], [9.739, 2.233, 17.013], [9.819, 10.014, 21.02], [3.353, 2.36, 20.324], [8.046, 7.541, 24.205], [0.874, 4.1, 19.214], [9.79, 3.581, 24.584], [8.165, 6.565, 20.622], [4.518, 7.853, 20.55], [1.041, 7.542, 24.207], [2.63, 4.8, 20.982], [9.792, 6.39, 24.635], [9.795, 10.203, 23.108], [9.794, 1.138, 24.635], [1.042, 6.07, 22.819], [1.153, 9.392, 20.341], [0.996, 6.526, 18.018], [0.507, 9.65, 13.035], [0.128, 8.228, 16.841], [2.794, 3.584, 24.585], [1.044, 2.288, 24.212], [5.938, 3.002, 15.763], [0.931, 1.134, 19.625], [7.975, 10.016, 18.347], [7.786, 0.895, 16.121], [4.414, 0.821, 15.351], [4.685, 9.617, 14.725], [8.963, 7.296, 16.772], [1.435, 5.1, 13.975], [0.967, 9.351, 18.382], [5.21, 3.39, 12.848], [6.503, 9.303, 14.892], [3.44, 6.231, 17.202], [3.487, 4.088, 15.532], [9.555, 4.702, 17.316], [5.134, 4.232, 14.63], [7.321, 7.255, 13.201], [4.556, 9.231, 19.251], [6.004, 5.783, 15.009], [6.604, 8.04, 17.481]]}, "structure_after_r2SCAN": {"cell_angstrom": [10.5, 10.5, 30.0], "elements": "O Si Si O O Si Si O O Si O O Si O O O O O Si O O O O O O O O O Si O O Si O O O Si Si O O O Si O O O Si O O Si O O Si Si Si O Si O O O O Si O O Si Si Si O Si Si O O O O Hf Hf O Hf Hf O O O Hf Hf O O O O O O O O O O Hf O O O Hf Hf Hf O O O O O O Hf O Hf O O O O O O O O O Hf Hf Hf O O O Hf O O O Hf O O Hf Hf Hf O O Hf O O Hf O O Hf O Hf O O O Ba O Ta O Ba O O O Ba O Ba Ta Ba O O Ba", "tags": "1000101111101001001100001010101011101111000010000101110001101010001001101211121122121222121222211212211122211212112222212111111212112122221111221111111111111111111", "positions_angstrom": [[10.311, 10.534, 10.185], [2.773, 7.508, 6.246], [5.548, 6.995, 7.05], [3.584, 1.217, 7.991], [2.515, 1.306, 10.308], [3.217, 6.475, 8.757], [0.044, 4.632, 10.546], [2.656, 3.122, 12.248], [4.376, 10.097, 10.181], [4.752, 9.614, 11.746], [8.334, 2.51, 9.369], [2.497, 7.604, 7.846], [1.696, 2.298, 11.229], [8.548, 8.969, 6.088], [0.393, 4.509, 6.825], [9.762, 7.15, 13.55], [6.854, 7.806, 7.562], [10.115, 5.268, 9.188], [3.926, 1.02, 9.567], [5.274, 8.149, 11.98], [9.142, 8.653, 8.659], [6.147, 5.694, 6.289], [2.276, 0.732, 5.859], [8.913, 0.657, 7.626], [0.988, 3.378, 10.257], [10.33, 0.14, 5.481], [0.486, 1.621, 12.085], [8.212, 4.478, 7.532], [10.222, 0.199, 11.816], [4.796, 1.503, 5.709], [9.218, 4.138, 11.352], [2.027, 4.667, 6.779], [2.896, 6.824, 10.29], [8.642, 10.579, 12.207], [5.075, 2.13, 9.965], [0.05, 9.358, 9.079], [5.365, 3.716, 9.712], [3.626, 10.201, 12.826], [6.022, 0.129, 12.186], [1.718, 7.738, 12.606], [6.69, 4.342, 6.989], [7.545, 0.778, 5.365], [4.416, 7.71, 6.094], [2.776, 3.269, 6.369], [7.32, 0.679, 11.496], [5.593, 3.934, 8.132], [2.401, 5.958, 5.811], [9.656, 5.201, 7.64], [9.346, 6.672, 7.03], [7.467, 2.258, 11.817], [8.824, 0.057, 6.094], [3.828, 4.3, 12.063], [0.47, 8.229, 13.583], [0.756, 8.207, 10.056], [1.202, 10.078, 6.186], [2.55, 5.073, 8.267], [4.798, 6.534, 8.411], [0.757, 5.778, 11.401], [4.137, 4.447, 10.463], [6.364, 1.635, 6.122], [6.724, 4.295, 10.392], [6.475, 1.238, 7.704], [7.957, 3.334, 10.732], [3.366, 1.736, 6.476], [7.773, 1.135, 8.688], [0.888, 9.844, 7.777], [1.547, 7.214, 11.09], [8.456, 7.984, 7.354], [6.737, 3.186, 5.877], [3.231, 5.537, 12.861], [7.373, 0.218, 9.937], [1.851, 8.677, 5.593], [3.636, 5.482, 19.919], [3.615, 3.68, 23.94], [7.845, 3.498, 19.502], [7.232, 1.658, 19.835], [0.083, 7.369, 19.839], [1.864, 2.532, 24.364], [3.482, 9.593, 15.995], [4.077, 2.334, 18.019], [1.862, 11.598, 22.836], [5.367, 11.596, 22.835], [5.462, 6.452, 20.839], [3.614, 4.933, 22.358], [0.787, 8.561, 15.162], [5.367, 10.224, 24.305], [8.865, 10.222, 24.316], [7.126, 10.185, 22.353], [1.448, 3.101, 16.313], [1.862, 7.784, 24.365], [5.697, 9.094, 20.134], [3.615, 2.209, 22.549], [8.862, 6.343, 22.841], [7.114, 7.461, 22.545], [5.366, 2.531, 24.363], [1.855, 11.627, 20.756], [-0.111, 2.206, 17.112], [3.614, 8.931, 23.937], [3.402, 3.547, 16.671], [0.106, 10.185, 22.353], [7.117, 4.935, 22.356], [9.123, 8.861, 20.077], [3.335, 5.077, 18.006], [9.68, 11.29, 15.825], [0.114, 2.212, 22.548], [1.861, 6.344, 22.843], [3.613, 7.458, 22.55], [0.536, 4.096, 20.276], [5.412, 11.893, 20.723], [5.366, 4.973, 24.311], [5.146, 4.056, 19.966], [7.116, 2.212, 22.545], [1.391, 8.924, 20.219], [8.709, 6.356, 20.807], [0.113, 4.934, 22.361], [1.86, 10.224, 24.305], [5.364, 7.783, 24.364], [7.116, 3.679, 23.938], [5.364, 6.345, 22.84], [6.869, 5.049, 20.187], [3.615, 10.183, 22.353], [7.091, 6.708, 18.889], [3.612, 7.468, 19.237], [3.663, 1.965, 19.87], [9.107, 3.525, 16.458], [8.891, 11.506, 20.731], [2.45, 3.688, 20.13], [7.116, 8.931, 23.936], [-0.046, 5.419, 19.008], [8.86, 4.971, 24.314], [7.296, 8.05, 20.436], [3.575, 9.082, 20.35], [0.111, 8.932, 23.937], [1.715, 6.158, 20.733], [8.861, 7.779, 24.365], [8.865, 11.593, 22.838], [8.864, 2.528, 24.366], [0.112, 7.46, 22.549], [0.184, 10.675, 20.074], [0.087, 7.829, 17.886], [0.301, 9.697, 12.88], [-0.507, 9.422, 16.546], [1.864, 4.974, 24.316], [0.113, 3.678, 23.943], [5.242, 4.17, 15.771], [0.075, 2.511, 19.174], [7.135, 11.39, 18.109], [7.065, 2.128, 15.782], [3.806, 1.939, 15.156], [4.081, 10.683, 14.67], [8.266, 8.6, 16.261], [0.845, 4.675, 14.009], [0.118, 10.645, 18.104], [5.156, 4.055, 12.956], [5.877, 10.41, 14.952], [2.537, 7.368, 16.925], [2.932, 5.284, 15.352], [8.709, 5.989, 17.053], [4.616, 5.331, 14.432], [7.289, 8.316, 13.663], [3.582, 10.524, 19.137], [5.513, 6.851, 14.852], [5.843, 9.188, 17.407]]}, "run_times": ["melt and quench of 2 cells with the learned potential PET-MAD, 64 runs (163 atoms): 2,052 to 5,131 s each on 4 vCPUs (AMD EPYC, Intel Xeon).", "r²SCAN relaxation, 128 runs (163 atoms): 124 to 1,197 s each on 16 vCPUs (AMD EPYC, Intel Xeon).", "HSE06 single point, 4 runs (163 atoms): 412 to 1,347 s each on 16 vCPUs (AMD EPYC, Intel Xeon)."]}